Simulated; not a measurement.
{"formula": "BiNiO3", "space_group": "R3", "property": "orbital make-up of the electronic states", "method": {"name": "r²SCAN+U (U = 2.4 eV on Ni), with Löwdin's projections of the states", "program": "our DFT code", "known_error": "In our tests on eleven compounds of Cr to Ni, VASP's U, which acts on other orbitals than our DFT code's, gave the d states 1 to 9 points more of the valence edge, in one made the lowest empty state another band's, and moved the d states' centre up by up to 0.4 eV and the anion's p down by up to 0.6 in the five where those were compared, while another choice of orbitals often changes a share by 10 to 60% of itself."}, "notes": ["Our DFT code projects the states on free atoms' orbitals, made orthogonal by Löwdin's method, and our own script averages over energy, so counts and shares are approximate.", "A shell's centre is the mean energy of the middle 80% of its filled states, over all its element's atoms, and its marks are the means around their 10% and 90% points. Its count includes its share of the bonds, so a formally empty shell has one too.", "What a shell has below the lowest energy that is counted, as in the 2s bands of N, O and F, is left out, so its count can be short.", "Energies are from the valence-band top, and states are counted down to −12 eV, or −17 for Bi 6s. A shell may have gaps between its marks, so its centre is a mean and needn't be a level. Weight in a distant band can pull a mark far out, and the centre too.", "The U lowers the filled states of the shell that it acts on and raises the empty ones, so these figures depend on its size.", "The shares of the highest filled and the lowest empty state are means over any states that are degenerate with them. Those within 0.3 eV can differ, since a flatter band nearby can outweigh that state.", "The rest of the states lies in shells that aren't named, such as most elements' outer s, or in no orbital, as between the atoms. Most metals' empty p shells aren't projected on, so their neighbours' counts and shares take in part of that weight.", "These states are calculated without spin–orbit coupling, which would split Bi 6p.", "The remaining notes are on the crystal's structure and ground state.", "In our tests on oxides of divalent Mn or Ni, the gap in r²SCAN with a U was mostly too narrow, by up to 1.8 eV.", "r²SCAN+U can choose the wrong magnetic order, or give one to a crystal that really has none."], "structure": {"cell": {"a": 5.439, "c": 14.417}, "sites": [["Bi", "3a", 0, 0, 0], ["Bi", "3a", 0, 0, 0.4866], ["Ni", "3a", 0, 0, 0.205], ["Ni", "3a", 0, 0, 0.7015], ["O", "9b", 0.0343, 0.6861, 0.2758], ["O", "9b", 0.0787, 0.356, 0.7708]], "relaxed_in": "r²SCAN+U (U = 2.4 eV on Ni)", "starting_structure": "a calculated one from the Alexandria database"}, "values": {"filled_shells": {"Bi 6s": {"electrons_per_atom": 1.5, "centre_eV": -9.05, "lower_mark_eV": -10.6, "upper_mark_eV": -1.7}, "Bi 6p": {"electrons_per_atom": 1.2, "centre_eV": -4.68, "lower_mark_eV": -6.1, "upper_mark_eV": -2.3}, "Ni 3d": {"electrons_per_atom": 8.2, "centre_eV": -3.19, "lower_mark_eV": -5.6, "upper_mark_eV": -1.4}, "O 2p": {"electrons_per_atom": 5.0, "centre_eV": -3.32, "lower_mark_eV": -6.1, "upper_mark_eV": -1.1}}, "shares_within_0.3_eV_of_the_valence_band_top_percent": {"O 2p": 73, "Bi 6s": 15, "Ni 3d": 9, "Bi 6p": 1, "the rest": 2}, "shares_within_0.3_eV_of_the_conduction_band_bottom_percent": {"O 2p": 58, "Bi 6s": 25, "Bi 6p": 6, "Ni 3d": 5, "the rest": 6}, "shares_of_the_highest_filled_state_percent": {"O 2p": 75, "Bi 6s": 16, "Ni 3d": 7, "the rest": 2}, "shares_of_the_lowest_empty_state_percent": {"O 2p": 53, "Bi 6s": 23, "Bi 6p": 12, "Ni 3d": 2, "the rest": 9}}, "ground_state": {"method": "r²SCAN+U", "program": "our DFT code", "energy_above_hull_meV_per_atom": 37, "magnetic_order": "ferrimagnetic"}, "notes_on_the_results": {"notes": ["The remaining notes are on the crystal's structure and ground state.", "Its opposed Ni moments are equal, as in an antiferromagnet, and it counts as ferrimagnetic only because no symmetry relates their sites."]}, "run_times": {"this_property": ["Our DFT code, r²SCAN+U single point with density of states (10 atoms, 7×7×7 k-mesh, 13×13×13 k-mesh for the density of states, spin-polarised): 58 s on 16 vCPUs (AMD EPYC)."]}}